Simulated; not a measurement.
{"formula": "La2Ti3O9", "space_group": "C2/m", "property": "surface energy and band edges", "of": {"face": "(3 1 0)", "terminations": ["LaO2 (out of LaO3), with 2 O at 0.78 Å beneath it as cut", "O (out of LaO3), with 2 O at 0.81 Å beneath it as cut"]}, "method": {"name": "r²SCAN on a slab", "program": "dft"}, "notes": ["The cut isn't flat, but goes round some atoms.", "The cut breaks 17.8 La–O (2.55 to 2.80 Å) and 8.9 Ti–O (1.91 to 2.09 Å) bonds per nm², for the two new faces together.", "The slab's two sides differ, so its energy and stress are their means, and any pair of numbers is in the order of the terminations.", "The slab is bare and stoichiometric. A learned potential (PET-OMat) chose its cut.", "The remaining notes are on the crystal's structure and ground state.", "The gap in r²SCAN is typically 20 to 30% too narrow, by our tests."], "caution": "Some of these results are doubtful; see the notes after them.", "structure": {"cell": {"a": 16.408, "b": 5.463, "c": 9.528, "beta": 125}, "sites": [["La", "2a", 0, 0, 0], ["La", "2d", 0, 0.5, 0.5], ["La", "4i", 0.1683, 0, 0.5017], ["Ti", "4i", 0.0907, 0, 0.76], ["Ti", "4i", 0.2477, 0, 0.2323], ["Ti", "4i", 0.4182, 0, 0.7553], ["O", "2b", 0, 0.5, 0], ["O", "2c", 0, 0, 0.5], ["O", "4i", 0.1543, 0, 0.9972], ["O", "4i", 0.3293, 0, 0.5001], ["O", "8j", 0.0083, 0.242, 0.2669], ["O", "8j", 0.1591, 0.2511, 0.7263], ["O", "8j", 0.1665, 0.2397, 0.2588]], "relaxed_in": "r²SCAN", "starting_structure": "a calculated one from the Materials Project", "slab": {"atoms": 140, "thickness_A": 17.3, "surface_cell": {"a": 9.53, "b": 11.6, "gamma": 113.9}}}, "values": {"mean_surface_energy_J_per_m2": null, "ionisation_energy_eV": null, "electron_affinity_eV": null}, "ground_state": {"method": "r²SCAN", "program": "dft", "energy_above_hull_meV_per_atom": 31, "magnetic_order": "none"}, "notes_on_the_results": {"notes": ["As cut, the slab has an electric field inside, from a polar cut or from charge that passes between its sides, and it wasn't relaxed. Another termination of this face needn't have one. Such a field tilts a slab's levels, and makes its energy depend on its thickness. So its figures are unreliable, and none is given as a value."], "on_the_method": {"known_error": "None applies, since it gives no value."}}, "run_times": {"this_property": ["The learned potential PET-OMat, first guess at the structure, which DFT may not use (28 atoms): 9 s on 4 vCPUs (AMD EPYC).", "The learned potential PET-OMat, screening and relaxations of candidate slabs, 6 runs (at most 128 atoms): from 2.0 min (1 face) to 15 min (16 faces) on 16 vCPUs, summing to 31 min.", "r²SCAN single point, 28 runs: from 28 s (84 atoms, 4 k-points, cell with vacuum) to 13 min (140 atoms, 49 k-points, cell with vacuum) on 16 vCPUs (AMD EPYC), summing to 89 min.", "r²SCAN single point, 3 runs (28 atoms): from 30 s (48 k-points) to 40 s (54 k-points) on 4 vCPUs (AMD EPYC), summing to 1.7 min.", "r²SCAN single point, 3 runs (28 atoms): from 28 s to 40 s (both of those: 42 k-points) on 4 vCPUs, summing to 1.7 min.", "r²SCAN relaxation in a fixed cell, 6 runs (4 k-points, cell with vacuum): from 34 s (84 atoms, 9 steps) to 5.5 min (168 atoms, 12 steps) on 16 vCPUs (AMD EPYC), summing to 13 min.", "r²SCAN single point with band energies, 3 runs (cell with vacuum): from 4.1 min (168 atoms, 4 k-points, bands at 14 k-points) to 5.6 min (140 atoms, 9 k-points, bands at 20 k-points) on 16 vCPUs (AMD EPYC), summing to 14 min.", "r²SCAN single point with band energies, 2 runs (28 atoms, bands at 1 k-point): 11 s (36 k-points) and 11 s (30 k-points) on 4 vCPUs (AMD EPYC).", "HSE06 single point with band energies (28 atoms, 36 k-points, bands at 3 k-points): 46 s on 16 vCPUs (AMD EPYC).", "HSE06 single point, 3 runs (4 k-points, cell with vacuum): from 2.6 min (84 atoms) to 5.3 min (112 atoms) on 16 vCPUs (AMD EPYC), summing to 11 min.", "Together these used 42 vCPU-hours.", "These runs were for 8 cuts of its faces together."]}}